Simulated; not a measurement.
{"fragment": "SiBr3Cl", "formula": "SiBr3Cl", "face": "C54-TiSi₂(111)", "about": "Part of a network of reactions for the thermal atomic layer deposition of TiSi2 on itself. The slab was cut from the crystal at rev-vdW-DF2's lattice (a = 4.805, b = 8.267, c = 8.541 Å), and is 6.9 Å thick, with its lowest 42% of atoms held and Si outermost. In rev-vdW-DF2 it had the lowest surface energy of 26 endings of 9 low-index faces that aren't polar, each in its smallest cell, at chemical potentials midway between those of the film's equilibria with its two neighbouring solids. In rev-vdW-DF2's tests of this slab with Cl, CO and an adatom, a finer k-mesh than the energies' moved an energy of adsorption by up to 0.01 eV (1.1%), a wider cell (where the site was the same) by 0.006 eV (0.5%), and more held layers by 0.04 eV (3.5%), where the percentages are of those energies' mean size. The film is taken to be this form of the crystal, though it may grow in another, or be amorphous.", "method": "Plane-wave PAW DFT. rev-vdW-DF2 made the structures and vibrations, from starts that learned potentials proposed, and r²SCAN+rVV10, optB88-vdW and RPBE are single points on those structures. optB88-vdW is close kin to rev-vdW-DF2, so their agreement shows little, and RPBE has no dispersion, so it binds large fragments too weakly. A star marks what is adsorbed. Each fragment is alone in its cell on a clean face, where a film that grows is crowded and rough. Energies are electronic, with no zero-point energy unless they say so. The slab is Ti24Si48, with its lowest 30 atoms held, in a cell of 1.36 nm² by 25 Å, with a dipole correction. Its k-mesh is 2×2 shifted for structures and 3×3 for energies, which are extrapolated from a Gaussian smearing of 0.2 eV. Each energy had a search for lower electronic states. rev-vdW-DF2's also tested for a magnet, and the other methods have spin only where it found one. Free molecules and solids were relaxed in rev-vdW-DF2 too, in cells and meshes of their own, and each method has one cutoff for them and the slab. Atoms count as bonded within 1.22 times the sum of their covalent radii plus 0.1 Å, and hollows of different stacking aren't told apart. Wavenumbers are with the slab held still, so by the reduced mass the stretch of a bond to one of its atoms is too low, by up to about half where that atom is much the lighter.", "search": "The learned potential PET-MAD relaxed 112 starts, which were made by bringing the free molecule down onto the face, so a form that lies behind a barrier isn't among them. It then tried 96 changes to the lowest. Another learned potential relaxed 144 more starts. DFT relaxed 5 of the proposed structures.", "known_errors": ["Against 9 binding energies of H, O and small molecules on Ru, Rh and Ir, derived from measurements, the mean absolute error was 0.33 eV (29% of the mean size) in rev-vdW-DF2, 0.49 (43%) in r²SCAN+rVV10, 0.33 (29%) in optB88-vdW and 0.29 (25%) in RPBE. In rev-vdW-DF2, all of them were too strong. RPBE's error is mostly that of NH₃ and two alkanes, which it binds too weakly or not at all. In rev-vdW-DF2, 7 differences between them of over 0.2 eV (0.61 on average) were 25% off, and 100% had the right sign. So rev-vdW-DF2 missed our pass mark (0.2 eV and 25%, with differences under 50% off and 85% right in sign). Trends between faces are barely tested. No measured case had a halogen, a precursor or a large ligand, or was on Mo or a compound.", "A random 75 early fragments were searched again, about three times as hard and from another seed. In rev-vdW-DF2 that found a state over 0.1 eV lower (3% of a mean formation energy) in 6 of them, by at most 0.8 eV. The larger ones among them had had about 50 to 65 starts on PET-MAD, where later ones have 112."], "adsorption_energy_eV": {"reaction": "SiBr3Cl(g) → SiBr3Cl*", "rev-vdW-DF2": -0.47, "r²SCAN+rVV10": -0.48, "optB88-vdW": -0.59, "RPBE": 0.26, "range": "0.85 eV, 189% of their mean size (0.12 eV without RPBE)", "signs": "differ, but only by RPBE's"}, "formation_energy_eV": {"reaction": "HCl(g) + SiH4(g) + 3 HBr(g) → SiBr3Cl* + 4 H2(g)", "rev-vdW-DF2": -3.5, "r²SCAN+rVV10": -3.65, "optB88-vdW": -3.71, "RPBE": -2.4, "range": "1.31 eV, 40% of their mean size (0.21 eV without RPBE)", "signs": "agree"}, "desorption": {"about": "Whole, by detailed balance with an ideal gas, assuming that every collision sticks with no barrier, on 15 sites a nm². It may react sooner. The adsorbate's atoms vibrate harmonically on a rigid slab, with imaginary modes and those under 50 cm⁻¹ raised to that, which understates the entropy of what is loosely bound.", "°C": [200, 300, 400], "rev-vdW-DF2_zero_point_change_on_adsorbing_eV": 0.02, "free_energy_of_adsorption_at_10_Pa_eV": {"rev-vdW-DF2": [0.84, 1.1, 1.35], "r²SCAN+rVV10": [0.83, 1.09, 1.35], "optB88-vdW": [0.72, 0.98, 1.23]}, "log10_rate_constant_per_s": {"rev-vdW-DF2": [12.6, 13.3, 13.7], "r²SCAN+rVV10": [12.5, 13.2, 13.7], "optB88-vdW": [11.3, 12.2, 12.8], "range": [1.3, 1.1, 0.9]}, "unbound_at_this_structure_or_too_weakly_bound_for_a_rate_in": ["RPBE"]}, "in_rev-vdW-DF2": {"bonded": "no bond to the slab", "bonds_to_the_slab_Å": "none, and the nearest contact is 3.86 Å", "own_bonds_Å": {"Cl1–Si2": 2.04, "Si2–Br3": 2.21, "Si2–Br4": 2.21, "Si2–Br5": 2.21}, "bader_charge_e": -0.04, "bader_charges_e": {"Cl1": -0.71, "Si2": 2.58, "Br3": -0.64, "Br4": -0.64, "Br5": -0.64}, "work_function_eV": {"clean": 4.68, "with_it": 4.63}, "largest_move_of_a_slab_atom_Å": 0.01, "wavenumbers_cm-1": "8 11 15 23 26 27 91 92 143 148 148 265 461 463 561", "poses_and_their_eV_above_it_on_the_structures_mesh": [["no bond to the slab", 0.0], ["no bond to the slab", 0.02]], "structure_Å": "Cl1 0.00 0.00 5.81; Si2 -0.09 0.12 3.77; Br3 -0.17 -1.92 2.92; Br4 1.72 1.16 3.03; Br5 -1.89 1.25 3.18"}, "run_times": ["a search for a fragment's poses with the learned potential PET-MAD (77 atoms): 556 s on 16 vCPUs (AMD EPYC).", "relaxations with a learned potential, and not DFT (77 atoms): 17 s on one shared H100.", "rev-vdW-DF2 relaxation of a slab, 6 runs (72 to 77 atoms): 25 to 126 s each on 16 vCPUs (AMD EPYC).", "rev-vdW-DF2 single point on a slab, with a search for lower electronic states, 3 runs (72 to 77 atoms): 14 to 272 s each on 16 vCPUs (AMD EPYC).", "r²SCAN+rVV10 single point on a slab, with a search for lower electronic states, 2 runs (72 to 77 atoms): 85 s each on 16 vCPUs (AMD EPYC).", "optB88-vdW single point on a slab, with a search for lower electronic states, 2 runs (72 to 77 atoms): 27 to 43 s each on 16 vCPUs (AMD EPYC).", "RPBE single point on a slab, with a search for lower electronic states, 2 runs (72 to 77 atoms): 19 to 38 s each on 16 vCPUs (AMD EPYC).", "rev-vdW-DF2 force constants of an adsorbate by finite differences in the DFT code (77 atoms): 444 s on 16 vCPUs (AMD EPYC)."]}